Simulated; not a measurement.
{"material": "Ge/Si₀.₁₈₇₅Ge₀.₇₈₁₂₅Sn₀.₀₃₁₂₅ on Ge(110)", "family": "junctions of silicon, germanium and tin", "design": {"substrate": "Ge", "face": "110", "first": "Ge", "second": "Si0.1875Ge0.78125Sn0.03125"}, "junction": "Ge/Si₀.₁₈₇₅Ge₀.₇₈₁₂₅Sn₀.₀₃₁₂₅ on Ge(110)", "substrate": "Ge", "face": "110", "method": "VASP. Each layer is strained to the substrate's lattice and relaxed in r²SCAN+rVV10. Its band edges are HSE06's, plus the shift that spin–orbit coupling gives the valence edge in r²SCAN. A superlattice of the two, relaxed in r²SCAN, lines them up. An alloy's conduction edge is the centre of its lowest unfolded valley. Its valence edge comes from the centre of its cell's three top levels, split again by the standard three-band formula, with its parents' calculated splitting under this strain and the cell's own strength of spin–orbit coupling.", "check_against_measurements": {"summary": "Against 19 measured junctions on (001), the barrier for holes missed by 0.10 eV on average, which passed narrowly. Most were measured by only one laboratory each, 17 have pure silicon as one side, and only three differ in tin, by up to 10%. The four barriers for electrons all join silicon to alloys with at most 35% germanium, so those in germanium-rich or tin alloys are unchecked, as are junctions of germanium with its tin alloys, the (110) face and the gaps.", "properties": {"barrier for holes": {"bar": "met", "least_change_taken_as_resolved": "0.2 eV"}, "barrier for electrons": {"bar": "missed, with only four measured junctions against the six needed, though those were 0.05 eV off on average", "least_change_taken_as_resolved": "0.2 eV"}}}, "limits": "The atoms are at rest and the interfaces abrupt. Each layer is taken as coherent and uniform, whether or not it could be grown so. This method's gaps are mostly too small, by up to about 0.3 eV in cubic III–V compounds, 0.5 in cubic II–VI ones and 0.9 in ZnO, so it can close a narrow gap that is really open. Against the centre of the top levels in cells of 256 atoms, in r²SCAN without spin–orbit coupling, an alloy's valence edge was mostly within 0.04 eV, but up to 0.12 too low in alloys of very unlike anions, whose highest, partly localised level lay up to 0.18 above it. The small cell also mixes the valleys, so the conduction edge can lie 0.3 eV above the cell's lowest level, and is then uncertain by about 0.1.", "definition": "A barrier is the step in energy that a carrier meets in passing from the first layer into the second, as the mean of the superlattice's two interfaces. For electrons it is the second layer's conduction edge less the first's, and for holes the first layer's valence edge less the second's.", "barriers_eV": {"HSE06": {"electrons": 0.012, "holes": 0.087}, "HSE06 with spin–orbit coupling": {"electrons": 0.012, "holes": 0.103}}, "alignment_as_calculated": "of type I, with both carriers in the first layer, though its smaller barrier is near enough to zero for the method's error to change the type", "first_layer": {"material": "Ge", "cell": "four atoms", "unstrained_a_by_Vegards_law_A": 5.65, "mean_strain_in_plane_percent": 0.0, "strain_along_growth_axis_percent": -0.0, "mean_tensile_stress_in_plane_GPa": -0.1, "mean_bond_lengths_A": {"Ge–Ge": 2.447}, "band_gap_eV": {"HSE06": 0.812, "HSE06 with spin–orbit coupling": 0.716}, "HSE06_valleys_above_conduction_edge_eV": {"L": [-0.0, -0.0, 0.0, 0.0], "Γ": [0.09], "Δ": [0.24, 0.24, 0.24], "X": [0.44, 0.44, 0.44]}, "r2SCAN_splitting_of_top_two_valence_bands_eV": 0.0, "structure_before_relaxing": {"cell_A": [[3.995, 0.0, 0.0], [0.0, 5.65, 0.0], [0.0, 0.0, 3.995]], "symbols": ["Ge", "Ge", "Ge", "Ge"], "positions_A": [[0.0, 0.0, 0.999], [0.0, 1.412, 2.996], [1.998, 2.825, 2.996], [1.998, 4.238, 0.999]]}, "structure_after_relaxing": {"cell_A": [[3.995, 0.0, 0.0], [0.0, 5.65, 0.0], [0.0, 0.0, 3.995]], "symbols": ["Ge", "Ge", "Ge", "Ge"], "positions_A": [[0.0, 0.0, 0.999], [0.0, 1.412, 2.996], [1.998, 2.825, 2.996], [1.998, 4.238, 0.999]]}}, "second_layer": {"material": "Si0.1875Ge0.78125Sn0.03125", "cell": "one special quasirandom structure of 32 atoms", "unstrained_a_by_Vegards_law_A": 5.637, "mean_strain_in_plane_percent": 0.23, "strain_along_growth_axis_percent": -0.17, "mean_tensile_stress_in_plane_GPa": 0.5, "mean_bond_lengths_A": {"Ge–Ge": 2.45, "Ge–Sn": 2.571, "Si–Ge": 2.414, "Si–Si": 2.369, "Si–Sn": 2.537}, "band_gap_eV": {"HSE06": 0.911, "HSE06 with spin–orbit coupling": 0.831}, "HSE06_valleys_above_conduction_edge_eV": {"L": [0.0, 0.01, 0.05, 0.05], "Δ": [0.07, 0.08, 0.07], "X": [0.18, 0.2, 0.2], "Γ": [0.35]}, "splitting_of_top_two_valence_bands_from_its_parents_under_this_strain_eV": 0.019, "small_cells_own_highest_level_above_the_valence_edge_eV": 0.006, "structure_before_relaxing": {"cell_A": [[7.99, 0.0, 0.0], [0.0, 11.3, 0.0], [0.0, 0.0, 7.961]], "symbols": ["Ge", "Ge", "Ge", "Ge", "Ge", "Ge", "Sn", "Si", "Ge", "Ge", "Ge", "Ge", "Ge", "Si", "Si", "Ge", "Si", "Ge", "Ge", "Ge", "Ge", "Ge", "Ge", "Ge", "Si", "Ge", "Ge", "Ge", "Si", "Ge", "Ge", "Ge"], "positions_A": [[0.0, 0.0, 0.995], [0.0, 1.412, 2.985], [1.998, 2.825, 2.985], [1.998, 4.238, 0.995], [0.0, 0.0, 4.976], [0.0, 1.412, 6.966], [1.998, 2.825, 6.966], [1.998, 4.238, 4.976], [0.0, 5.65, 0.995], [0.0, 7.062, 2.985], [1.998, 8.475, 2.985], [1.998, 9.888, 0.995], [0.0, 5.65, 4.976], [0.0, 7.062, 6.966], [1.998, 8.475, 6.966], [1.998, 9.888, 4.976], [3.995, 0.0, 0.995], [3.995, 1.412, 2.985], [5.993, 2.825, 2.985], [5.993, 4.238, 0.995], [3.995, 0.0, 4.976], [3.995, 1.412, 6.966], [5.993, 2.825, 6.966], [5.993, 4.238, 4.976], [3.995, 5.65, 0.995], [3.995, 7.062, 2.985], [5.993, 8.475, 2.985], [5.993, 9.888, 0.995], [3.995, 5.65, 4.976], [3.995, 7.062, 6.966], [5.993, 8.475, 6.966], [5.993, 9.888, 4.976]]}, "structure_after_relaxing": {"cell_A": [[7.99, 0.0, 0.0], [0.0, 11.3, 0.0], [0.0, 0.0, 7.958]], "symbols": ["Ge", "Ge", "Ge", "Ge", "Ge", "Ge", "Sn", "Si", "Ge", "Ge", "Ge", "Ge", "Ge", "Si", "Si", "Ge", "Si", "Ge", "Ge", "Ge", "Ge", "Ge", "Ge", "Ge", "Si", "Ge", "Ge", "Ge", "Si", "Ge", "Ge", "Ge"], "positions_A": [[-0.008, -0.025, 1.007], [0.008, 1.432, 2.988], [2.008, 2.866, 3.005], [2.022, 4.345, 1.075], [-0.012, -0.029, 4.962], [-0.083, 1.357, 6.962], [2.011, 2.85, 6.943], [2.026, 4.34, 4.889], [-0.01, 5.701, 0.978], [-0.01, 7.088, 2.983], [2.012, 8.468, 2.98], [2.024, 9.874, 0.964], [0.017, 5.68, 4.987], [0.031, 7.086, 6.963], [1.983, 8.445, 6.968], [1.997, 9.852, 5.006], [4.003, -0.034, 1.003], [3.988, 1.392, 2.962], [5.983, 2.836, 2.98], [5.967, 4.272, 0.988], [4.006, -0.038, 4.969], [4.075, 1.317, 6.992], [5.976, 2.823, 6.968], [5.964, 4.265, 4.98], [4.004, 5.679, 1.004], [4.01, 7.035, 2.987], [5.981, 8.461, 2.984], [5.965, 9.876, 1.007], [3.98, 5.658, 4.96], [3.964, 7.036, 6.959], [6.009, 8.438, 6.964], [5.993, 9.853, 4.964]]}}, "superlattice_before_relaxing": {"cell_A": [[7.99, 0.0, 0.0], [0.0, 11.3, 0.0], [0.0, 0.0, 31.897]], "symbols": ["Ge", "Ge", "Ge", "Ge", "Ge", "Ge", "Ge", "Ge", "Ge", "Ge", "Ge", "Ge", "Ge", "Ge", "Ge", "Ge", "Ge", "Ge", "Ge", "Ge", "Ge", "Ge", "Ge", "Ge", "Ge", "Ge", "Ge", "Ge", "Ge", "Ge", "Ge", "Ge", "Ge", "Ge", "Ge", "Ge", "Ge", "Ge", "Ge", "Ge", "Ge", "Ge", "Ge", "Ge", "Ge", "Ge", "Ge", "Ge", "Ge", "Ge", "Ge", "Ge", "Ge", "Ge", "Ge", "Ge", "Ge", "Ge", "Ge", "Ge", "Ge", "Ge", "Ge", "Ge", "Ge", "Ge", "Ge", "Ge", "Ge", "Ge", "Sn", "Si", "Ge", "Ge", "Ge", "Ge", "Ge", "Si", "Si", "Ge", "Si", "Ge", "Ge", "Ge", "Ge", "Ge", "Ge", "Ge", "Si", "Ge", "Ge", "Ge", "Si", "Ge", "Ge", "Ge", "Ge", "Ge", "Ge", "Ge", "Ge", "Ge", "Sn", "Si", "Ge", "Ge", "Ge", "Ge", "Ge", "Si", "Si", "Ge", "Si", "Ge", "Ge", "Ge", "Ge", "Ge", "Ge", "Ge", "Si", "Ge", "Ge", "Ge", "Si", "Ge", "Ge", "Ge"], "positions_A": [[7.99, 0.0, 0.999], [7.99, 1.412, 2.996], [1.998, 2.825, 2.996], [1.998, 4.238, 0.999], [7.99, 0.0, 4.994], [7.99, 1.412, 6.992], [1.998, 2.825, 6.992], [1.998, 4.238, 4.994], [7.99, 0.0, 8.989], [7.99, 1.412, 10.987], [1.998, 2.825, 10.987], [1.998, 4.238, 8.989], [7.99, 0.0, 12.984], [7.99, 1.412, 14.982], [1.998, 2.825, 14.982], [1.998, 4.238, 12.984], [7.99, 5.65, 0.999], [7.99, 7.062, 2.996], [1.998, 8.475, 2.996], [1.998, 9.888, 0.999], [7.99, 5.65, 4.994], [7.99, 7.062, 6.992], [1.998, 8.475, 6.992], [1.998, 9.888, 4.994], [7.99, 5.65, 8.989], [7.99, 7.062, 10.987], [1.998, 8.475, 10.987], [1.998, 9.888, 8.989], [7.99, 5.65, 12.984], [7.99, 7.062, 14.982], [1.998, 8.475, 14.982], [1.998, 9.888, 12.984], [3.995, 0.0, 0.999], [3.995, 1.412, 2.996], [5.993, 2.825, 2.996], [5.993, 4.238, 0.999], [3.995, 0.0, 4.994], [3.995, 1.412, 6.992], [5.993, 2.825, 6.992], [5.993, 4.238, 4.994], [3.995, 0.0, 8.989], [3.995, 1.412, 10.987], [5.993, 2.825, 10.987], [5.993, 4.238, 8.989], [3.995, 0.0, 12.984], [3.995, 1.412, 14.982], [5.993, 2.825, 14.982], [5.993, 4.238, 12.984], [3.995, 5.65, 0.999], [3.995, 7.062, 2.996], [5.993, 8.475, 2.996], [5.993, 9.888, 0.999], [3.995, 5.65, 4.994], [3.995, 7.062, 6.992], [5.993, 8.475, 6.992], [5.993, 9.888, 4.994], [3.995, 5.65, 8.989], [3.995, 7.062, 10.987], [5.993, 8.475, 10.987], [5.993, 9.888, 8.989], [3.995, 5.65, 12.984], [3.995, 7.062, 14.982], [5.993, 8.475, 14.982], [5.993, 9.888, 12.984], [7.982, 11.275, 16.988], [0.008, 1.432, 18.968], [2.008, 2.866, 18.986], [2.022, 4.345, 17.056], [7.978, 11.271, 20.943], [7.908, 1.357, 22.942], [2.011, 2.85, 22.923], [2.026, 4.34, 20.87], [7.98, 5.701, 16.959], [7.98, 7.088, 18.963], [2.012, 8.468, 18.961], [2.024, 9.874, 16.944], [0.017, 5.68, 20.968], [0.031, 7.086, 22.943], [1.983, 8.445, 22.949], [1.997, 9.852, 20.986], [4.003, 11.266, 16.983], [3.988, 1.392, 18.943], [5.983, 2.836, 18.961], [5.967, 4.272, 16.968], [4.006, 11.262, 20.95], [4.075, 1.317, 22.972], [5.976, 2.823, 22.948], [5.964, 4.265, 20.961], [4.004, 5.679, 16.985], [4.01, 7.035, 18.967], [5.981, 8.461, 18.965], [5.965, 9.876, 16.988], [3.98, 5.658, 20.941], [3.964, 7.036, 22.939], [6.009, 8.438, 22.945], [5.993, 9.853, 20.944], [7.982, 11.275, 24.946], [0.008, 1.432, 26.926], [2.008, 2.866, 26.944], [2.022, 4.345, 25.014], [7.978, 11.271, 28.901], [7.908, 1.357, 30.9], [2.011, 2.85, 30.881], [2.026, 4.34, 28.828], [7.98, 5.701, 24.917], [7.98, 7.088, 26.922], [2.012, 8.468, 26.919], [2.024, 9.874, 24.902], [0.017, 5.68, 28.926], [0.031, 7.086, 30.902], [1.983, 8.445, 30.907], [1.997, 9.852, 28.945], [4.003, 11.266, 24.942], [3.988, 1.392, 26.901], [5.983, 2.836, 26.919], [5.967, 4.272, 24.926], [4.006, 11.262, 28.908], [4.075, 1.317, 30.93], [5.976, 2.823, 30.906], [5.964, 4.265, 28.919], [4.004, 5.679, 24.943], [4.01, 7.035, 26.925], [5.981, 8.461, 26.923], [5.965, 9.876, 24.946], [3.98, 5.658, 28.899], [3.964, 7.036, 30.897], [6.009, 8.438, 30.903], [5.993, 9.853, 28.902]]}, "superlattice_after_relaxing": {"cell_A": [[7.99, 0.0, 0.0], [0.0, 11.3, 0.0], [0.0, 0.0, 31.897]], "symbols": ["Ge", "Ge", "Ge", "Ge", "Ge", "Ge", "Ge", "Ge", "Ge", "Ge", "Ge", "Ge", "Ge", "Ge", "Ge", "Ge", "Ge", "Ge", "Ge", "Ge", "Ge", "Ge", "Ge", "Ge", "Ge", "Ge", "Ge", "Ge", "Ge", "Ge", "Ge", "Ge", "Ge", "Ge", "Ge", "Ge", "Ge", "Ge", "Ge", "Ge", "Ge", "Ge", "Ge", "Ge", "Ge", "Ge", "Ge", "Ge", "Ge", "Ge", "Ge", "Ge", "Ge", "Ge", "Ge", "Ge", "Ge", "Ge", "Ge", "Ge", "Ge", "Ge", "Ge", "Ge", "Ge", "Ge", "Ge", "Ge", "Ge", "Ge", "Sn", "Si", "Ge", "Ge", "Ge", "Ge", "Ge", "Si", "Si", "Ge", "Si", "Ge", "Ge", "Ge", "Ge", "Ge", "Ge", "Ge", "Si", "Ge", "Ge", "Ge", "Si", "Ge", "Ge", "Ge", "Ge", "Ge", "Ge", "Ge", "Ge", "Ge", "Sn", "Si", "Ge", "Ge", "Ge", "Ge", "Ge", "Si", "Si", "Ge", "Si", "Ge", "Ge", "Ge", "Ge", "Ge", "Ge", "Ge", "Si", "Ge", "Ge", "Ge", "Si", "Ge", "Ge", "Ge"], "positions_A": [[7.978, -0.043, 0.997], [7.991, 1.401, 2.983], [1.995, 2.823, 3.027], [1.992, 4.324, 1.111], [7.994, 0.012, 5.0], [7.992, 1.417, 7.003], [1.999, 2.828, 7.024], [1.999, 4.224, 5.026], [7.99, 0.0, 8.998], [7.991, 1.412, 10.999], [1.996, 2.831, 11.0], [1.998, 4.246, 9.009], [7.99, 0.002, 13.002], [7.991, 1.427, 14.993], [2.008, 2.824, 14.977], [2.0, 4.244, 12.992], [7.979, 5.708, 0.983], [7.982, 7.074, 3.01], [1.996, 8.477, 2.989], [1.993, 9.84, 0.949], [7.992, 5.639, 4.993], [7.99, 7.063, 6.988], [1.999, 8.477, 6.985], [1.999, 9.895, 4.986], [7.99, 5.658, 8.994], [7.99, 7.063, 10.997], [1.996, 8.478, 10.996], [1.998, 9.886, 8.992], [7.99, 5.66, 13.004], [7.988, 7.084, 15.0], [2.009, 8.484, 15.005], [2.0, 9.887, 12.998], [4.008, -0.055, 0.995], [3.995, 1.403, 2.975], [5.996, 2.823, 2.981], [5.998, 4.252, 0.989], [3.992, 0.016, 4.997], [3.994, 1.416, 7.005], [5.992, 2.827, 6.998], [5.992, 4.227, 4.991], [3.996, 0.001, 9.003], [3.995, 1.418, 11.003], [5.995, 2.83, 10.996], [5.993, 4.242, 8.996], [3.995, 0.002, 13.001], [3.995, 1.393, 15.017], [5.982, 2.826, 14.994], [5.991, 4.241, 12.997], [4.007, 5.683, 1.002], [4.004, 7.076, 3.01], [5.994, 8.48, 3.039], [5.997, 9.827, 1.01], [3.994, 5.642, 4.995], [3.997, 7.061, 6.994], [5.992, 8.479, 6.999], [5.992, 9.909, 5.014], [3.996, 5.658, 9.003], [3.996, 7.069, 11.005], [5.995, 8.478, 10.998], [5.993, 9.887, 9.0], [3.996, 5.658, 13.007], [3.998, 7.049, 15.028], [5.982, 8.49, 14.998], [5.991, 9.889, 12.993], [7.996, 11.319, 16.991], [0.007, 1.443, 18.982], [2.011, 2.868, 18.957], [2.028, 4.258, 16.948], [7.974, 11.26, 20.937], [7.905, 1.352, 22.931], [2.01, 2.847, 22.89], [2.025, 4.352, 20.838], [7.992, 5.643, 16.974], [7.988, 7.077, 18.948], [2.012, 8.467, 18.966], [2.029, 9.923, 16.993], [0.016, 5.689, 20.967], [0.032, 7.085, 22.944], [1.982, 8.443, 22.952], [1.995, 9.844, 20.992], [3.991, 11.32, 16.989], [3.988, 1.401, 18.962], [5.98, 2.839, 18.976], [5.963, 4.26, 16.978], [4.008, 11.247, 20.946], [4.076, 1.313, 22.96], [5.976, 2.822, 22.94], [5.963, 4.275, 20.963], [3.993, 5.646, 16.98], [3.999, 7.023, 18.952], [5.979, 8.457, 18.923], [5.962, 9.935, 16.977], [3.979, 5.665, 20.936], [3.961, 7.036, 22.933], [6.009, 8.432, 22.936], [5.992, 9.832, 20.924], [7.982, 11.275, 24.937], [0.007, 1.432, 26.915], [2.01, 2.86, 26.933], [2.022, 4.335, 24.994], [7.978, 11.269, 28.886], [7.908, 1.344, 30.892], [2.002, 2.854, 30.891], [2.025, 4.332, 28.822], [7.981, 5.694, 24.91], [7.982, 7.087, 26.911], [2.013, 8.465, 26.91], [2.025, 9.875, 24.898], [0.019, 5.671, 28.908], [0.034, 7.066, 30.885], [1.974, 8.436, 30.883], [1.995, 9.853, 28.932], [4.002, 11.265, 24.928], [3.988, 1.386, 26.885], [5.981, 2.833, 26.91], [5.965, 4.269, 24.918], [4.007, 11.26, 28.892], [4.077, 1.337, 30.896], [5.988, 2.823, 30.895], [5.966, 4.262, 28.908], [4.001, 5.673, 24.928], [4.008, 7.028, 26.907], [5.979, 8.458, 26.913], [5.964, 9.874, 24.934], [3.979, 5.65, 28.876], [3.96, 7.048, 30.85], [6.018, 8.421, 30.889], [5.995, 9.85, 28.895]]}, "run_times": ["r²SCAN+rVV10 relaxation of a strained layer in VASP, 2 runs (4 to 32 atoms): 65 to 1,895 s each on 16 vCPUs (AMD EPYC, Intel Xeon).", "r²SCAN and HSE06 levels of a strained layer in VASP, 2 runs (4 to 32 atoms): 246 to 2,563 s each on 16 vCPUs (AMD EPYC, Intel Xeon).", "r²SCAN levels of a strained layer, without and with spin–orbit coupling, in VASP, 2 runs (4 to 32 atoms): 62 to 830 s each on 16 vCPUs (AMD EPYC, Intel Xeon).", "r²SCAN relaxation of the superlattice in VASP (128 atoms): 4,103 s on 60 vCPUs (Intel Xeon)."]}